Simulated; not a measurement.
{"material": "Fd-3m ZrW₂(100) on P2₁/m HfTe₃(001)", "family": "joints between two conductors", "design": {"substrate": "HfTe3", "film": "ZrW2", "fit": 1}, "method": "One abrupt interface between two stoichiometric slabs in vacuum, at 0 K, with the film strained to the substrate. Indices are on the axes of each space group's standard setting. Each crystal was relaxed beforehand in r²SCAN+rVV10 in VASP. The learned potential PET-MAD ranked its faces and endings, and with D3 chose the arrangement, and but for magnetic metals and some other magnets set the film's thinning and inner displacements and each slab's far face, which DFT holds as they are. r²SCAN+rVV10 in our DFT code (PAW, 480 eV, dipole correction) relaxed up to 6 Å on each side of the interface, and the same atoms of each slab alone, for up to three pairs of endings. The values are those of the pair with the highest work of separation less the cost of its two cuts, which is the potential's less what the bare slabs gain in DFT.", "check_against_measurements": {"summary": "The works were compared with published values for 30 pairs. The 6 pairs of solid elements, whose values rest on estimated surface energies, were 0.27 J/m² off (root mean square), but the 24 of a metal on a carbide, nitride or boride, mostly measured as liquid drops and then raised by 28% (the median by which the solid metals' calculated surface energies exceed their liquids' measured surface tensions), were 1.3 J/m² too high on average, and their differences hardly beat predicting none (1.15 against 1.26 J/m²). The work functions of 41 faces, nearly all of elements, were 0.31 eV off, and 0.11 eV too low on average. Works between other compounds, and the distance, are unchecked. About a fifth of the library was added after this comparison: most of its magnets, ordered alloys and semimetals, every crystal of over 24 atoms, and those with Pr, Nd or a noble gas.", "properties": {"work of separation": {"bar": "missed, with an error in a change of 1.18 J/m², against a bar of 0.45 and 1.44 for predicting no change", "least_change_taken_as_resolved": "1.45 J/m²"}, "contact potential": {"bar": "missed, with an error in a change of 0.41 eV, against a bar of 0.30 and 0.82 for predicting no change", "least_change_taken_as_resolved": "0.45 eV"}}}, "warnings": ["Nothing tests how far the two crystals would react in time, or whether this interface could be grown. Other faces, endings or oxygen contents can give very different values."], "caution": "Some of these results are doubtful; see the notes after them.", "substrate": {"formula": "HfTe3", "space_group": "P2_1/m", "lattice_lengths_A": [5.902, 3.93, 10.174], "face": "(001)", "cells_in_the_ending": 1, "outer_planes_before_relaxing": "Te₂, Hf at 1.7 Å, Te at 2.8 Å", "on_the_relaxed_bare_face": "each element's outermost atom lies at a depth of 0.0 Å for Te and 1.7 Å for Hf", "bare_work_function_eV": 4.98}, "film": {"formula": "ZrW2", "space_group": "Fd-3m", "lattice_lengths_A": [7.607, 7.607, 7.607], "face": "(100)", "cells_in_the_ending": 1, "outer_planes_before_relaxing": "Zr, W₂ at 1.0 Å, Zr at 1.9 Å, W₂ at 2.9 Å", "on_the_relaxed_bare_face": "each element's outermost atom lies at a depth of 0.0 Å for Zr and 0.8 Å for W", "note": "The lattice lengths are the unstrained crystal's, and the bare levels the strained film's.", "bare_work_function_eV": 3.56}, "fit": "3 cells of ZrW₂(100) on 4 of HfTe₃(001), with [001] along [010], in 92.8 Å² and 127 atoms; the film is strained by +3.4% and +3.3% in the plane and −3.0% along its normal", "values": {"work_of_separation_J_per_m2": 2.51, "shortest_distance_across_A": 2.7, "contact_potential_eV": -1.42}, "standard_errors": {"work_of_separation_J_per_m2": 0.01, "contact_potential_eV": 0.29, "shortest_distance_across_A": 0.01}, "definitions": {"work_of_separation_J_per_m2": "The energy to part the interface into two relaxed slabs, with the film still strained.", "shortest_distance_across_A": "The shortest distance between an atom of the substrate and one of the film.", "contact_potential_eV": "The film's work function less the substrate's, on the bare faces that join.", "standard_errors": "Rough allowances for tied endings, a field in a slab, charge in r²SCAN's bands or a semimetal's gap on the k-mesh. They aren't statistical, and leave out the method's own error."}, "search": ["the learned potential PET-MAD, with D3's dispersion, relaxed 32 placings of 2 pairs of endings, and has a work of separation of 2.61 J/m² for this one", "HfTe₃ ends, before relaxing and in one cell of its face, in Te₂, Hf at 1.7 Å, Te at 2.8 Å", "ZrW₂ ends, before relaxing and in one cell of its face, in Zr, W₂ at 1.0 Å, Zr at 1.9 Å, W₂ at 2.9 Å"], "other_endings": ["in the same DFT with ZrW₂ ending in W₂, Zr at 1.0 Å, W₂ at 1.9 Å, Zr at 2.9 Å, which ranks 0.02 J/m² behind: contact potential −0.83 eV and work of separation 2.50 J/m², with a bare work function of 4.15 eV for ZrW₂ and W–Te nearest across (its joined cell's furthest atom, of Te, moved 2.76 Å; less sure, for a rearranged joined cell)", "another pair of endings ties with the first, in this ranking or in the potential's alone, so its values could have come first"], "bonding": "shortest distance across 2.70 Å (W–Te, the film's atom first); contacts within 1.17 times their covalent radii and 0.7 Å of both atoms' shortest: W–Te 15.1 per nm² at 2.70–3.03 Å, Zr–Te 17.2 per nm² at 2.84–3.24 Å, Zr–Hf 1.1 per nm² at 3.50 Å", "structure": {"cell_A": [[-7.861, 0.0, 0.0], [-3.93, -11.803, 0.0], [0.0, 0.0, 43.2]], "symbols": "Te Te Hf Te Te Hf Te Te Te Te Hf Te Te Hf Te Te Te Te Hf Te Te Hf Te Te Te Te Hf Te Te Hf Te Te Te Te Hf Te Te Hf Te Te Te Te Hf Te Te Hf Te Te Te Te Hf Te Te Hf Te Te Te Te Hf Te Te Hf Te Te W W Zr W W Zr W W Zr W W Zr W W Zr W W Zr W W Zr W W Zr W W Zr W W Zr W W Zr W W Zr W W Zr W W Zr W W Zr W W Zr W W Zr W W Zr W W Zr W W Zr W W Zr", "substrate_atoms": 64, "positions_from_the_learned_potential_A": [[-6.87, -5.01, 6.55], [-6.88, -2.17, 6.58], [-4.91, -3.6, 8.23], [-4.91, -0.64, 9.39], [-6.88, -3.6, 10.42], [-6.88, -0.64, 11.57], [-4.91, -2.06, 13.21], [-4.91, -5.15, 13.27], [-6.88, -3.58, 16.61], [-6.88, -0.77, 16.66], [-4.91, -2.19, 18.31], [-4.97, -5.12, 19.55], [-6.91, -2.2, 20.55], [-6.88, -5.14, 21.76], [-5.0, -0.92, 23.01], [-5.56, -3.8, 24.04], [-2.94, -5.01, 6.55], [-2.95, -2.17, 6.58], [-8.84, -3.6, 8.23], [-0.98, -0.64, 9.39], [-2.95, -3.6, 10.42], [-2.95, -0.64, 11.57], [-0.98, -2.06, 13.21], [-8.84, -5.15, 13.27], [-2.95, -3.58, 16.61], [-2.95, -0.77, 16.66], [-0.98, -2.19, 18.31], [-8.79, -5.15, 19.54], [-2.95, -2.2, 20.5], [-2.95, -5.15, 21.54], [-2.04, -0.24, 23.99], [-1.3, -3.42, 23.27], [-6.87, -10.91, 6.55], [-6.88, -8.07, 6.58], [-4.91, -9.5, 8.23], [-4.91, -6.55, 9.39], [-6.88, -9.5, 10.42], [-6.88, -6.55, 11.57], [-4.91, -7.97, 13.21], [-4.91, -11.06, 13.27], [-6.88, -9.48, 16.61], [-6.88, -6.67, 16.66], [-4.91, -8.09, 18.31], [-4.91, -11.04, 19.52], [-6.85, -8.08, 20.55], [-7.04, -11.05, 21.45], [-4.59, -6.87, 23.27], [-3.87, -10.04, 23.98], [-10.8, -10.91, 6.55], [-2.95, -8.07, 6.58], [-8.84, -9.5, 8.23], [-8.84, -6.55, 9.39], [-10.81, -9.5, 10.42], [-2.95, -6.55, 11.57], [-8.84, -7.97, 13.21], [-8.84, -11.06, 13.27], [-10.81, -9.48, 16.61], [-2.95, -6.67, 16.66], [-8.84, -8.09, 18.31], [-8.84, -11.03, 19.3], [-2.94, -8.08, 20.5], [-10.64, -11.04, 21.45], [-8.2, -6.49, 24.04], [-8.77, -9.37, 23.01], [-9.77, -6.19, 36.65], [-4.0, -4.11, 36.65], [-10.82, -9.08, 35.86], [-1.97, -4.16, 35.03], [-3.94, -6.13, 35.03], [-8.85, -7.12, 34.1], [-1.97, -2.2, 33.19], [-3.94, -8.1, 33.19], [-2.96, -5.15, 32.25], [-9.84, -8.1, 31.31], [-7.87, -6.13, 31.31], [-4.92, -7.11, 30.39], [-9.83, -6.13, 29.48], [-3.95, -4.17, 29.48], [-6.89, -5.15, 28.51], [-1.97, -4.18, 27.63], [-3.94, -6.11, 27.63], [-8.85, -7.13, 26.8], [-2.05, -2.24, 25.84], [-3.86, -8.06, 25.84], [-2.95, -5.14, 24.98], [-5.84, -10.12, 36.65], [-7.93, -8.04, 36.65], [-2.96, -1.21, 35.86], [-5.9, -8.09, 35.03], [-7.87, -10.07, 35.03], [-4.92, -11.05, 34.1], [-5.9, -6.13, 33.19], [-3.94, -0.23, 33.19], [-6.89, -9.08, 32.25], [-1.98, -0.23, 31.31], [-3.94, -10.06, 31.31], [-8.85, -11.05, 30.39], [-5.9, -10.07, 29.45], [-7.86, -8.09, 29.47], [-10.81, -9.08, 28.54], [-5.88, -8.08, 27.62], [-7.85, -10.06, 27.6], [-4.92, -11.05, 26.79], [-5.91, -6.1, 25.71], [-4.05, -0.32, 25.8], [-6.78, -9.11, 25.01], [-5.84, -2.26, 36.65], [-0.06, -0.17, 36.65], [-6.89, -5.14, 35.86], [-5.9, -0.22, 35.03], [-7.87, -2.2, 35.03], [-4.92, -3.18, 34.1], [-9.84, -10.06, 33.19], [-7.87, -4.16, 33.19], [-6.89, -1.21, 32.25], [-5.91, -4.16, 31.31], [-3.94, -2.19, 31.31], [-8.85, -3.18, 30.39], [-5.92, -2.2, 29.47], [-7.87, -0.22, 29.45], [-2.96, -1.21, 28.54], [-5.92, -0.22, 27.61], [-7.9, -2.21, 27.61], [-4.93, -3.16, 26.8], [-9.73, -9.97, 25.79], [-7.85, -4.19, 25.71], [-6.99, -1.18, 25.02]], "relaxed_positions_A": [[-6.87, -5.01, 6.55], [-6.88, -2.17, 6.58], [-4.91, -3.6, 8.23], [-4.91, -0.64, 9.39], [-6.88, -3.6, 10.42], [-6.88, -0.64, 11.57], [-4.91, -2.06, 13.21], [-4.91, -5.15, 13.27], [-6.88, -3.58, 16.61], [-6.88, -0.77, 16.66], [-4.91, -2.19, 18.31], [-4.98, -5.11, 19.53], [-6.91, -2.2, 20.54], [-6.88, -5.14, 21.78], [-4.99, -0.88, 23.0], [-5.53, -3.77, 24.06], [-2.94, -5.01, 6.55], [-2.95, -2.17, 6.58], [-8.84, -3.6, 8.23], [-0.98, -0.64, 9.39], [-2.95, -3.6, 10.42], [-2.95, -0.64, 11.57], [-0.98, -2.06, 13.21], [-8.84, -5.15, 13.27], [-2.95, -3.58, 16.61], [-2.95, -0.77, 16.66], [-0.98, -2.19, 18.31], [-8.78, -5.16, 19.53], [-2.96, -2.2, 20.49], [-2.95, -5.14, 21.5], [-2.04, -0.24, 23.98], [-1.28, -3.42, 23.29], [-6.87, -10.91, 6.55], [-6.88, -8.07, 6.58], [-4.91, -9.5, 8.23], [-4.91, -6.55, 9.39], [-6.88, -9.5, 10.42], [-6.88, -6.55, 11.57], [-4.91, -7.97, 13.21], [-4.91, -11.06, 13.27], [-6.88, -9.48, 16.61], [-6.88, -6.67, 16.66], [-4.91, -8.09, 18.31], [-4.91, -11.04, 19.48], [-6.85, -8.08, 20.54], [-7.02, -11.04, 21.42], [-4.61, -6.86, 23.29], [-3.86, -10.04, 23.98], [-10.8, -10.91, 6.55], [-2.95, -8.07, 6.58], [-8.84, -9.5, 8.23], [-8.84, -6.55, 9.39], [-10.81, -9.5, 10.42], [-2.95, -6.55, 11.57], [-8.84, -7.97, 13.21], [-8.84, -11.06, 13.27], [-10.81, -9.48, 16.61], [-2.95, -6.67, 16.66], [-8.84, -8.09, 18.31], [-8.84, -11.03, 19.3], [-2.94, -8.08, 20.49], [-10.66, -11.04, 21.42], [-8.23, -6.51, 24.06], [-8.77, -9.4, 23.0], [-9.76, -6.19, 36.66], [-3.99, -4.11, 36.66], [-10.81, -9.07, 35.87], [-1.96, -4.15, 35.04], [-3.94, -6.13, 35.04], [-8.84, -7.11, 34.11], [-1.96, -2.19, 33.2], [-3.93, -8.09, 33.2], [-2.95, -5.14, 32.26], [-9.83, -8.09, 31.32], [-7.86, -6.13, 31.32], [-4.91, -7.11, 30.4], [-9.83, -6.12, 29.5], [-3.93, -4.16, 29.5], [-6.88, -5.14, 28.55], [-1.97, -4.17, 27.65], [-3.94, -6.11, 27.65], [-8.85, -7.13, 26.84], [-2.03, -2.21, 25.87], [-3.87, -8.07, 25.87], [-2.95, -5.14, 25.01], [-5.83, -10.12, 36.66], [-7.92, -8.04, 36.66], [-2.95, -1.2, 35.87], [-5.89, -8.09, 35.04], [-7.87, -10.06, 35.04], [-4.91, -11.05, 34.11], [-5.9, -6.13, 33.2], [-3.93, -0.22, 33.2], [-6.88, -9.08, 32.26], [-1.97, -0.22, 31.32], [-3.93, -10.06, 31.32], [-8.84, -11.04, 30.4], [-5.9, -10.06, 29.47], [-7.85, -8.1, 29.49], [-10.81, -9.07, 28.57], [-5.88, -8.06, 27.64], [-7.85, -10.07, 27.63], [-4.92, -11.04, 26.81], [-5.9, -6.09, 25.75], [-4.02, -0.32, 25.81], [-6.79, -9.11, 25.02], [-5.83, -2.25, 36.66], [-0.06, -0.17, 36.66], [-6.88, -5.14, 35.87], [-5.89, -0.22, 35.04], [-7.87, -2.2, 35.04], [-4.91, -3.18, 34.11], [-9.83, -10.06, 33.2], [-7.86, -4.16, 33.2], [-6.88, -1.21, 32.26], [-5.9, -4.16, 31.32], [-3.93, -2.19, 31.32], [-8.84, -3.18, 30.4], [-5.91, -2.19, 29.49], [-7.87, -0.22, 29.47], [-2.96, -1.21, 28.57], [-5.92, -0.22, 27.63], [-7.88, -2.22, 27.64], [-4.92, -3.15, 26.84], [-9.74, -9.96, 25.81], [-7.86, -4.19, 25.75], [-6.97, -1.18, 25.02]], "largest_force_eV_per_A": 0.038}, "notes_on_the_results": {"warnings": ["The joined cell has rearranged, moving an atom of Te in HfTe₃ by 1.3 Å, and another search could end elsewhere."]}, "run_times": ["structure search with the learned potential PET-MAD and D3 (127 atoms): 252 s on 16 vCPUs (AMD EPYC).", "r²SCAN+rVV10 relaxation of a slab in our DFT code, 5 runs (63 to 127 atoms): 102 to 701 s each on 16 vCPUs (Intel Xeon).", "r²SCAN+rVV10 single point of a slab in our DFT code, 4 runs (63 to 127 atoms): 133 to 776 s each on 16 vCPUs (Intel Xeon).", "r²SCAN+rVV10 single point of a slab in our DFT code (127 atoms): 485 s on 60 vCPUs (Intel Xeon)."]}